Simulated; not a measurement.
{"formula": "In4Se3", "space_group": "Pnnm", "property": "surface energy and band edges", "of": {"face": "(1 0 0)", "termination": "In, with In at 0.99 Å and InSe at 1.44 Å beneath it as cut"}, "method": {"name": "r²SCAN+rVV10 on a slab, with HSE06 for the band edges that are marked so", "program": "dft", "known_error": "In our tests on ten faces, ionisation energies were on average 0.4 eV off in HSE06 and 0.8 in r²SCAN, and up to 1.1 and 1.7 too low (MgO), and seven faces' affinities 0.3 and 0.4 eV off on average, and up to 0.9 and 1.2; the surface energy is untested."}, "notes": ["The slab is bare and stoichiometric. A learned potential (PET-OMat) chose its cut and starting positions, from which r²SCAN+rVV10 relaxed it, with its middle held. A reconstruction may have been missed."], "caution": "The crystal's structure or ground state is in some doubt; see the notes after the results.", "structure": {"cell": {"a": 12.369, "b": 15.302, "c": 4.099}, "sites": [["In", "4g", 0.0251, 0.1865, 0], ["In", "4g", 0.1048, 0.4253, 0], ["In", "4g", 0.1434, 0.0327, 0], ["In", "4g", 0.1607, 0.7099, 0], ["Se", "4g", 0.3432, 0.4241, 0], ["Se", "4g", 0.3484, 0.0957, 0], ["Se", "4g", 0.3609, 0.7704, 0]], "relaxed_in": "r²SCAN+rVV10", "starting_structure": "a calculated one from the Materials Project", "slab": {"atoms": 56, "thickness_A": 24.7, "surface_cell": {"a": 4.1, "b": 15.3, "gamma": 90.0}}}, "values": {"surface_energy_J_per_m2": 0.6, "ionisation_energy_eV": 4.34, "electron_affinity_eV": 3.93, "ionisation_energy_hse06_eV": 4.36, "electron_affinity_hse06_eV": 3.76, "gap_at_face_eV": 0.41, "tensile_surface_stress_averaged_over_directions_N_per_m": -0.2, "outer_atoms_move_out_from_slab_middle_A": {"In": -0.85}}, "ground_state": {"method": "r²SCAN+rVV10", "program": "dft", "energy_above_hull_meV_per_atom": 9, "magnetic_order": "none"}, "notes_on_the_results": {"notes": ["The cut breaks 3.2 In–In (2.79 Å) bonds per nm², besides 6.4 In–Se (3.48 Å) and 1.6 In–In (3.46 Å) contacts, for the two new faces together.", "Another cut of this face gives 0.55 J/m².", "The remaining notes are on the crystal's structure and ground state.", "In r²SCAN+rVV10, a gap as narrow as this crystal's is often half the real one, or less."]}, "run_times": {"this_property": ["The learned potential PET-OMat, first guess at the structure, which DFT may not use (28 atoms): 12 s on 4 vCPUs (Intel Xeon).", "The learned potential PET-OMat, screening and relaxations of candidate slabs, 3 runs (at most 128 atoms): from 65 s (1 face) to 11 min (12 faces) on 16 vCPUs, summing to 15 min.", "r²SCAN+rVV10 relaxation in a fixed cell, 7 runs (12 k-points, cell with vacuum): from 35 s (28 atoms, 8 steps) to 2.7 min (56 atoms, 10 steps) on 16 vCPUs (AMD EPYC), summing to 10 min.", "r²SCAN+rVV10 single point, 12 runs: from 16 s (28 atoms, 63 k-points) to 93 s (56 atoms, 14 k-points, cell with vacuum) on 16 vCPUs (AMD EPYC), summing to 6.7 min.", "r²SCAN+rVV10 single point (28 atoms, 8 k-points, cell with vacuum): 45 s on 4 vCPUs (AMD EPYC).", "r²SCAN+rVV10 single point with band energies, 4 runs: from 12 s (28 atoms, 24 k-points, bands at 1 k-point) to 2.6 min (56 atoms, 14 k-points, bands at 21 k-points, cell with vacuum) on 16 vCPUs (AMD EPYC), summing to 6.0 min.", "HSE06 single point with band energies (28 atoms, 12 k-points, bands at 3 k-points): 34 s on 32 vCPUs (AMD EPYC).", "HSE06 single point, 3 runs (28 atoms, 8 k-points, cell with vacuum): 13 to 16 min each on 16 vCPUs (AMD EPYC), summing to 46 min.", "Together these used 23 vCPU-hours.", "These runs were for 4 cuts of its faces together."]}}